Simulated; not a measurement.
{"formula": "Cs2ThCl4F2", "space_group": "C2/m", "property": "electric field gradients and quadrupole couplings", "method": {"name": "r²SCAN+rVV10", "program": "dft", "known_error": "In our tests on 74 crystals, 83 quadrupole couplings of various elements lay typically 10% from the measured ones, and within 25% four times in five, though small ones can be far off."}, "notes": ["The gradients are for atoms at rest. Vzz is the tensor's principal value of largest size. A coupling is the size of eQVzz/h, for the isotope's tabulated quadrupole moment Q (Stone, IAEA, INDC(NDS)-0833, 2021).", "Spin–orbit coupling is left out, which can move the gradients at and beside Th. In our tests it moved some heavy elements' by next to nothing, and Bi's in Bi₂Se₃ by over half.", "We haven't compared a gradient at Th with measurement, so the known error doesn't cover it.", "The remaining notes are on the crystal's structure and ground state.", "The gap of a halide in r²SCAN+rVV10 is typically 25 to 35% too narrow, by our tests."], "caution": "Some of these results are doubtful; see the notes after them.", "values": {"sites": {"Cs": {"Vzz_1e21_V_per_m2": 4.85, "asymmetry": 0.77, "isotope": "133Cs", "quadrupole_coupling_size_MHz": 0.402, "highest_NQR_line_MHz": 0.081}, "Th": {"Vzz_1e21_V_per_m2": -43.4, "asymmetry": 0.2, "isotope": "229Th", "quadrupole_coupling_size_MHz": 3266, "highest_NQR_line_MHz": 972}, "Cl": {"Vzz_1e21_V_per_m2": 2.79, "asymmetry": 0.89, "Vzz_axis": "towards a neighbouring Th", "isotope": "35Cl", "quadrupole_coupling_size_MHz": 5.51, "highest_NQR_line_MHz": 3.09}, "F": {"Vzz_1e21_V_per_m2": -0.82, "asymmetry": 0.34}}}, "structure": {"cell": {"a": 12.015, "b": 7.74, "c": 5.846, "beta": 100.33}, "sites": [["Cs", "4i", 0.3356, 0, 0.6788], ["Th", "2a", 0, 0, 0], ["Cl", "8j", 0.1032, 0.2556, 0.7923], ["F", "4i", 0.1416, 0, 0.2833]], "relaxed_in": "r²SCAN+rVV10", "starting_structure": "a calculated one, made by putting other elements into a structure from the Materials Project or the Crystallography Open Database and relaxing it with the learned potential PET-OMat"}, "ground_state": {"method": "r²SCAN+rVV10", "program": "dft", "energy_above_hull_meV_per_atom": 63, "magnetic_order": "none"}, "notes_on_the_results": {"notes": ["By Löwdin's projections, Cl's p orbital along the axis of Vzz holds 1.75 electrons, and the two across it 1.83 each on average. These counts move charge from anions to cations, so they compare only between sites with like neighbours, and to about 0.03 electron. In our tests an imbalance of under 0.2 electron followed the gradient poorly.", "Where the asymmetry is near 1, Vzz's sign and axis say little."]}, "run_times": {"this_property": ["r²SCAN+rVV10 single point with electric field gradients (9 atoms, 150 k-points): 17 s on 4 vCPUs (Intel Xeon).", "r²SCAN+rVV10 single point (9 atoms, 150 k-points): 32 s on 4 vCPUs (Intel Xeon).", "Together these used 3.3 vCPU-minutes."]}}